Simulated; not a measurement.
{"formula": "Sc3CoSn", "space_group": "P6_3/mmc", "property": "optical response and colour of a metal", "method": {"name": "r²SCAN", "program": "dft", "known_error": "In our tests on 21 metals, its reflectance near 633 nm missed the measured one by 4 percentage points in the median, but by 19 to 28 in copper, TiN and AuAl₂, and in an earlier test by 38 in VN."}, "notes": ["The spectrum is that of independent particles, without local fields or spin–orbit coupling. The free electrons' damping isn't calculated, but taken as 0.1 eV. The transitions between bands are smeared by 0.1 eV, and their lifetimes, which would smooth peaks and dips, are left out.", "A reflectance is a flat surface's at normal incidence, and the colour is that of its mirror reflection in daylight. They and ε are means over polarisations. The film is free-standing and has that mean ε, and the sunlight is AM1.5G. The sphere is far smaller than the wavelength, and a value for a range is a mean over photon energy.", "These are the figures of the magnetic order that is given, and can change much with that order. The plasma energy and colour can be far off if the moments are false.", "The lowest plasmon is taken as the first energy at which ε₁ rises through zero with an ε₂ under 2, or under 5 if that zero is sharp. The strongest peak of energy loss can lie far higher. Over 8 eV ε₁ often grazes zero, so the plasmon can be many eV wide, and another zero could have counted. Its energy hasn't been tested against measurement.", "The remaining notes are on the crystal's structure and ground state.", "r²SCAN puts the magnetic metals Cr, Fe and Co too low in energy beside many of their compounds, so one that has been made can seem unstable, most of all where that element is among its competing phases."], "caution": "The crystal's structure or ground state is in some doubt; see the notes after the results.", "structure": {"cell": {"a": 6.898, "c": 5.07}, "sites": [["Sc", "6h", 0.8257, 0.6514, 0.25], ["Co", "2a", 0, 0, 0], ["Sn", "2c", "1/3", "2/3", 0.25]], "relaxed_in": "r²SCAN", "starting_structure": "a calculated one from the Alexandria database"}, "values": {"unscreened_plasma_energy_of_free_electrons_eV": 2.32, "least_unscreened_plasma_energy_over_polarisations_eV": 1.84, "polarisation_of_plasmon_and_onset": "along c", "lowest_plasmon_eV": 13.23, "interband_onset_eV": null, "reflectance_percent": {"450 nm": 56, "550 nm": 53, "633 nm": 52, "650 nm": 53}, "permittivity_at_633_nm": {"ε1": 6.3, "ε2": 23}, "interband_ε2": {"0.5 eV": 46, "0.75 eV": 31, "1 eV": 27, "1.25 eV": 20, "1.5 eV": 21, "2 eV": 22, "3 eV": 18, "5 eV": 8.5}, "colour_CIELAB": {"L*": 78, "a*": 1, "b*": -2, "C*": 2}, "sunlight_absorbed_by_an_opaque_piece_percent": 46, "daylight_through_a_10_nm_film_percent": 20, "width_of_hyperbolic_range_eV": 0.0, "absorption_of_a_small_sphere_in_water_um2_per_um3": {"400 to 700 nm": 12, "700 to 1350 nm": 4.5}, "mean_interband_ε2_from_800_to_2500_nm": 27}, "ground_state": {"method": "r²SCAN", "program": "dft", "energy_above_hull_meV_per_atom": 103, "magnetic_order": "antiferromagnetic"}, "notes_on_the_results": {"notes": ["The free electrons' plasma energy is 2.32 eV (1.8 across c and 3.1 along c). The plasmon is given for light polarised along c, where the crystal conducts best. That polarisation's ε₁ first rises through zero at 0.67 eV, but with an ε₂ of 30 that is too damped to count as a plasmon. The lowest zero that is sharp, or has little loss, is the plasmon at 13.23 eV.", "Up to 8 eV, the mean ε₂ of the transitions between bands has a local peak of 26 at 1.7 eV. For light polarised along c, the ε₂ of the transitions between bands is already over 1 at 0.3 eV, the lowest energy that is looked at, so no onset is given. A clear window, in which it stays under 1 just above the plasmon, is looked for only where the plasmon lies under 5 eV.", "The absorption of a small sphere of it in water has no strong, clear peak between 0.5 and 5 eV, but rises to 62 μm² per μm³ by 5 eV. The sphere's plasmon needs ε₁ near −3.5 and a small ε₂.", "From 0.3 eV, the lowest energy that is looked at, to 0.66 eV, ε₁ is negative for one polarisation and positive for another, and that is the widest of several such stretches. But to count as hyperbolic it has to be larger in size than ε₂ in both, and no such range is 0.05 eV wide. Within that stretch it comes nearest at 0.30 eV, where ε is 26 + 74i across c and −60 + 127i along c.", "The remaining notes are on the crystal's structure and ground state.", "DFT often gives a metal weak moments that the real one lacks, so this one's may not be real."]}, "run_times": {"this_property": ["r²SCAN single point with independent-particle optics (10 atoms, 490 k-points, 166 bands, k·p interpolation between the k-points, spin-polarised): 88 s on 16 vCPUs (AMD EPYC)."]}}